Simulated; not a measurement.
{"formula": "Zr6GaBi", "space_group": "Pm-3", "property": "electric field gradients and quadrupole couplings", "method": {"name": "r²SCAN", "program": "dft", "known_error": "In our tests on 74 crystals, none a known magnet or with a U, 83 quadrupole couplings lay typically 10% from the measured ones, but small ones can be far off, and in four salts with nearly degenerate d orbitals Fe's Mössbauer splittings were mostly 1.6 to 3 times too large."}, "notes": ["The gradients are for atoms at rest. Vzz is the tensor's principal value of largest size. A coupling is the size of eQVzz/h, for the isotope's tabulated quadrupole moment Q (Stone, IAEA, INDC(NDS)-0833, 2021).", "Spin–orbit coupling is left out, which can move the gradients at and beside Bi. In our tests it moved some heavy elements' by next to nothing, and Bi's in Bi₂Se₃ by over half.", "The gradients are those of the magnetic state, whose order, uneven filling of the orbitals or slight distortion can give a site a gradient or an asymmetry that the structure's symmetry forbids. Where it makes a site's atoms differ, the largest is given. An NQR line leaves out the hyperfine field of that order, which would split it."], "caution": "The crystal's structure or ground state is in some doubt; see the notes after the results.", "values": {"sites": {"Zr": {"Vzz_1e21_V_per_m2": 8.59, "asymmetry": 0.46, "Vzz_axis": "along ⟨100⟩ (towards a neighbouring Zr)", "isotope": "91Zr", "quadrupole_coupling_size_MHz": 36.6, "highest_NQR_line_MHz": 10.6}, "Ga": {"Vzz_1e21_V_per_m2": 0.0}, "Bi": {"Vzz_1e21_V_per_m2": 0.0}}}, "structure": {"cell": {"a": 5.602}, "sites": [["Zr", "6f", 0.2433, 0, 0.5], ["Ga", "1a", 0, 0, 0], ["Bi", "1b", 0.5, 0.5, 0.5]], "relaxed_in": "r²SCAN", "starting_structure": "a calculated one from the Alexandria database"}, "ground_state": {"method": "r²SCAN", "program": "dft", "energy_above_hull_meV_per_atom": 114, "magnetic_order": "ferromagnetic"}, "notes_on_the_results": {"notes": ["The remaining notes are on the crystal's structure and ground state.", "DFT often gives a metal weak moments that the real one lacks, so this one's may not be real."]}, "run_times": {"this_property": ["r²SCAN single point with electric field gradients, 2 runs (8 atoms, spin-polarised): 15 s (1,024 k-points) and 22 s (2,662 k-points) on 16 vCPUs."]}}